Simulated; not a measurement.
{"material": "amorphous Hf₈₅Al₁₅ oxynitride with 15% N", "family": "amorphous high-κ oxides", "design": {"base": "Hf", "second": "Al", "second_percent": 15, "third": null, "third_percent": 0, "fourth": null, "fourth_percent": 0, "nitrogen": 15}, "nominal_atomic_percent": {"Al": 5.38, "Hf": 30.46, "N": 9.62, "O": 54.54}, "method": "One cell of this glass, which learned potentials quenched from the melt and DFT then relaxed. One cell's values scatter about the glass's. Springs kept the hot anions from pairing. So fast a quench leaves more disorder than a real glass has, and the composition may really crystallise or unmix. VASP then calculated the cells in r²SCAN+rVV10 at one k-point, without spin. A cell counts as relaxed if no force is over 0.15 eV/Å. A learned potential proposes how the ions follow a strain or a field, and directions in which it slides are pinned. That can leave one cell's modulus a fifth too high. The moduli are Voigt's averages, an upper bound. Neighbours are counted within 1.32 times the cation's usual distance to its three nearest anions, and their means are over the cations. The mean bond length averages each kind of bond's median. The formation energy is from the elements' crystals and molecules, whose runs had their own cutoff and k-meshes, with no correction. The electrons' responses are plain r²SCAN's. The spectrum is of independent electrons on a finer mesh, with the empty bands raised by HSE06's shift. Tauc's line is fitted where α is 30,000 to 200,000 per cm, and no gap is given where it ends well below the cells' lowest transitions. The index is at 633 nm, from ε∞ in a finite field, with that spectrum's dispersion.", "check_against_measurements": {"summary": "Against measurements on dense films and bulk glasses of oxides and oxynitrides, this method's mean error, and its root-mean-square error in a change, were: density 1% low and 5% (45 cases); Young's modulus 18% low and 21% (29 cases); index 1% high and 3% (34 cases); dielectric constant κ 3% low and 37% (76 cases); Tauc gap 13% low and 23% (31 cases, and 1 with no value). Over amorphous materials of all sorts, they were 1% high and 2% for 50 bond lengths, and 1% high and 13% for 53 coordination numbers. No formation energy or thermal conductivity was compared.", "properties": {"density": {"bar": "met", "least_change_taken_as_resolved": "12%"}, "Young's modulus": {"bar": "missed, with an error in a change of 21% (23% among films), against a bar of 11% and 64% for predicting no change", "least_change_taken_as_resolved": "26%"}, "refractive index": {"bar": "missed, with an error in a change of 4.1% among films, against a bar of 3.5% and 19% for predicting no change", "least_change_taken_as_resolved": "7%"}, "dielectric constant κ": {"bar": "missed, with an error in a change of 37% (45% among films), against a bar of 15% and 90% for predicting no change", "least_change_taken_as_resolved": "57%"}, "Tauc gap": {"bar": "missed, with an error in a change of 23%, against a bar of 9% and 39% for predicting no change", "least_change_taken_as_resolved": "26%"}, "mean bond length": {"bar": "missed, with an error in a change of 2.7% among films, against a bar of 2% and 22% for predicting no change", "least_change_taken_as_resolved": "4%"}, "mean coordination number": {"bar": "missed, with an error in a change of 13% (15% among films), against a bar of 10% and 69% for predicting no change", "least_change_taken_as_resolved": "17%"}}}, "atoms_in_the_cell": {"Al": 6, "Hf": 31, "N": 10, "O": 56}, "density_g_per_cm3": 9.176, "youngs_modulus_gpa": 165.396, "mean_coordination": 6.108, "mean_bond_length_angstrom": 2.082, "formation_energy_ev_per_atom": -3.341, "static_dielectric_constant": 21.625, "refractive_index": 2.183, "tauc_gap_ev": 4.081, "bulk_modulus_gpa": 137.118, "shear_modulus_gpa": 63.664, "electronic_dielectric_constant": 4.592, "hse06_gap_between_levels_at_gamma_ev": 4.582, "failures": [], "structure_from_the_learned_potential": {"cubic_cell_side_angstrom": 10.707, "positions_angstrom": {"Al": [[4.633, 2.707, 7.033], [8.233, 1.427, 9.666], [8.475, 8.479, 8.229], [9.802, 6.945, 0.014], [3.462, 5.365, 10.599], [3.783, 10.419, 6.564]], "Hf": [[0.891, 9.424, 8.144], [10.502, 2.302, 6.857], [2.714, 8.29, 0.236], [0.311, 8.906, 2.759], [0.338, 0.569, 0.858], [4.213, 7.354, 3.012], [5.57, 3.069, 9.982], [1.225, 6.058, 8.118], [6.285, 6.763, 0.028], [3.125, 2.543, 1.678], [7.113, 5.709, 7.832], [2.581, 1.721, 9.192], [1.237, 5.689, 2.397], [7.315, 3.695, 5.287], [8.244, 9.507, 0.24], [7.408, 0.677, 7.071], [1.421, 0.396, 4.738], [9.511, 8.921, 5.566], [4.991, 1.082, 3.901], [7.933, 6.693, 3.029], [6.363, 8.374, 5.733], [2.054, 7.435, 5.35], [3.941, 7.856, 8.169], [8.312, 0.821, 3.764], [8.655, 3.311, 1.624], [5.119, 10.424, 0.618], [1.795, 4.044, 4.987], [5.767, 4.177, 2.356], [4.484, 5.488, 5.805], [9.821, 5.79, 5.84], [0.27, 3.796, 10.224]], "N": [[2.94, 6.314, 6.994], [1.502, 2.249, 0.408], [1.846, 7.787, 9.129], [0.299, 7.299, 6.678], [4.266, 3.994, 0.798], [4.418, 6.771, 9.876], [0.459, 4.404, 6.617], [8.134, 7.405, 6.551], [3.459, 0.209, 4.871], [7.622, 9.998, 5.524]], "O": [[1.919, 3.781, 2.86], [4.481, 2.924, 3.331], [9.513, 7.703, 3.841], [4.105, 8.85, 1.758], [5.889, 1.839, 5.89], [2.042, 7.673, 3.199], [0.666, 5.764, 4.364], [3.71, 1.17, 7.53], [9.006, 1.536, 7.987], [3.979, 9.47, 9.881], [6.698, 2.937, 0.984], [9.521, 1.624, 2.255], [8.596, 1.994, 5.554], [7.659, 5.036, 1.926], [5.935, 4.987, 4.338], [4.23, 7.776, 5.023], [0.876, 0.551, 6.774], [6.564, 4.898, 9.621], [0.834, 2.667, 8.582], [2.59, 9.133, 6.981], [0.931, 9.073, 4.868], [6.428, 7.764, 3.778], [6.339, 8.751, 0.453], [6.548, 0.143, 3.094], [1.206, 9.4, 0.906], [5.557, 6.805, 7.064], [5.512, 6.229, 1.907], [9.508, 0.341, 10.312], [7.448, 7.249, 9.114], [4.069, 0.759, 2.098], [5.154, 9.416, 7.063], [8.297, 7.274, 1.007], [8.563, 5.164, 4.345], [7.031, 0.474, 0.179], [1.162, 0.209, 2.757], [10.212, 5.669, 9.547], [0.152, 7.122, 1.436], [9.374, 9.716, 1.853], [9.622, 8.413, 9.706], [3.524, 3.629, 5.935], [1.474, 0.069, 9.469], [10.438, 4.474, 1.426], [0.795, 2.323, 4.943], [9.933, 10.51, 4.336], [7.529, 9.966, 8.561], [2.831, 6.371, 1.271], [9.738, 9.547, 7.434], [4.057, 3.339, 8.646], [7.352, 2.798, 3.428], [8.442, 4.54, 6.862], [9.07, 2.925, 10.382], [4.228, 1.454, 10.444], [6.671, 1.946, 8.704], [1.973, 4.893, 9.785], [3.177, 5.674, 4.211], [5.878, 4.226, 6.834]]}}, "structure_relaxed_by_dft": {"cubic_cell_side_angstrom": 10.68, "positions_angstrom": {"Al": [[4.627, 2.694, 7.03], [8.2, 1.439, 9.642], [8.462, 8.433, 8.187], [9.798, 6.938, 0.003], [3.46, 5.352, 10.585], [3.76, 10.393, 6.559]], "Hf": [[0.848, 9.363, 8.139], [10.46, 2.309, 6.834], [2.705, 8.258, 0.252], [0.314, 8.9, 2.755], [0.312, 0.566, 0.855], [4.211, 7.341, 3.019], [5.537, 3.035, 9.971], [1.244, 6.026, 8.111], [6.297, 6.711, 0.053], [3.099, 2.51, 1.684], [7.102, 5.674, 7.826], [2.55, 1.717, 9.168], [1.243, 5.687, 2.404], [7.308, 3.667, 5.281], [8.212, 9.482, 0.187], [7.389, 0.643, 7.058], [1.402, 0.41, 4.73], [9.492, 8.908, 5.536], [4.983, 1.066, 3.893], [7.902, 6.655, 3.024], [6.336, 8.346, 5.716], [2.063, 7.452, 5.363], [3.951, 7.853, 8.18], [8.277, 0.794, 3.729], [8.63, 3.311, 1.635], [5.107, 10.385, 0.633], [1.803, 4.049, 4.976], [5.733, 4.152, 2.359], [4.482, 5.467, 5.807], [9.805, 5.799, 5.806], [0.248, 3.785, 10.211]], "N": [[2.943, 6.299, 6.973], [1.48, 2.252, 0.404], [1.86, 7.758, 9.116], [0.299, 7.321, 6.685], [4.247, 3.975, 0.813], [4.418, 6.759, 9.873], [0.464, 4.409, 6.594], [8.122, 7.377, 6.516], [3.438, 0.214, 4.86], [7.589, 9.98, 5.461]], "O": [[1.915, 3.783, 2.849], [4.452, 2.91, 3.343], [9.494, 7.663, 3.824], [4.102, 8.835, 1.762], [5.873, 1.83, 5.871], [2.042, 7.674, 3.206], [0.697, 5.779, 4.37], [3.703, 1.168, 7.521], [8.962, 1.551, 7.972], [3.976, 9.442, 9.848], [6.67, 2.923, 0.989], [9.488, 1.605, 2.225], [8.581, 1.966, 5.527], [7.613, 5.036, 1.876], [5.956, 4.987, 4.336], [4.234, 7.766, 5.031], [0.846, 0.555, 6.756], [6.53, 4.871, 9.602], [0.811, 2.677, 8.56], [2.576, 9.109, 6.972], [0.923, 9.069, 4.864], [6.409, 7.753, 3.759], [6.321, 8.715, 0.44], [6.517, 0.123, 3.024], [1.212, 9.388, 0.91], [5.555, 6.783, 7.068], [5.494, 6.208, 1.913], [9.479, 0.339, 10.249], [7.463, 7.216, 9.105], [4.049, 0.744, 2.112], [5.151, 9.415, 7.044], [8.301, 7.269, 1.004], [8.574, 5.117, 4.296], [7.008, 0.487, 0.163], [1.178, 0.236, 2.744], [10.168, 5.648, 9.516], [0.19, 7.113, 1.408], [9.374, 9.698, 1.8], [9.651, 8.394, 9.635], [3.52, 3.615, 5.934], [1.472, 0.058, 9.432], [10.396, 4.472, 1.44], [0.789, 2.338, 4.929], [9.908, 10.464, 4.269], [7.503, 9.906, 8.562], [2.844, 6.357, 1.294], [9.67, 9.566, 7.392], [4.034, 3.346, 8.631], [7.328, 2.777, 3.414], [8.433, 4.526, 6.823], [9.024, 2.924, 10.362], [4.192, 1.443, 10.437], [6.62, 1.92, 8.662], [1.958, 4.887, 9.791], [3.2, 5.664, 4.192], [5.873, 4.202, 6.825]]}}, "run_times": ["melt and quench on the learned potential PET-MAD-S 1.6 (with VASP's single points, to correct its pressure), 6 runs (98 to 103 atoms): 5,694 to 10,044 s each on 4 vCPUs (AMD EPYC).", "r²SCAN+rVV10 relaxation in VASP, 6 runs (98 to 103 atoms): 302 to 502 s each on 16 vCPUs (AMD EPYC, Intel Xeon).", "r²SCAN response to a field in VASP, 4 runs (98 to 103 atoms): 1,153 to 2,288 s each on 16 vCPUs (AMD EPYC, Intel Xeon).", "r²SCAN+rVV10 force constants in VASP, 4 runs (98 to 103 atoms): 561 to 811 s each on 16 vCPUs (AMD EPYC, Intel Xeon).", "r²SCAN+rVV10 elastic constants in VASP, 6 runs (98 to 103 atoms): 873 to 1,300 s each on 16 vCPUs (AMD EPYC, Intel Xeon).", "HSE06 levels in VASP, 4 runs (98 to 103 atoms): 159 to 264 s each on 16 vCPUs (AMD EPYC, Intel Xeon).", "r²SCAN optical spectrum in VASP, 4 runs (98 to 103 atoms): 486 to 862 s each on 16 vCPUs (AMD EPYC, Intel Xeon)."]}